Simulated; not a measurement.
{"material": "amorphous SiO₂/largely crystalline HfO₂ with an oxide layer of 75% Pm and 25% Lu", "family": "dipole layers between amorphous silica and largely crystalline hafnia", "design": {"dopant": "Pm", "codopant": "Lu", "share": 25}, "added_cations_1e14_per_cm2": {"Lu": 1.81, "Pm": 5.44}, "method": "Learned potentials made this structure. NEP89 quenched the two films, and PET-MAD relaxed them, and then, with every mass set to 25 u, melted the middle of the stack at 5000 K, held it at 3200 K for 4.5 ps, cooled it to 1400 K in 9 ps and then to 100 K, and relaxed it. r²SCAN in our DFT code at 500 eV (PAW, Γ point, dipole correction) then relaxed it for up to 12 steps, towards 0.12 eV/Å. Atoms tagged 0 stayed where the potentials put them, and those tagged 2 moved as one body. The undoped stacks' and crystalline oxides' values were calculated beforehand in our DFT code, with the same PAW files. A threshold shift is the vacuum step of a blank, which is the same stack with a layer of HfO₂, less this stack's. The learned potential is poor for open 4f shells, so it melted La in place of Pm, and only the DFT relaxation tells the two apart. There Pm is trivalent, with its 4f electrons held in the core, so their levels are left out of the gap.", "check_against_measurements": "This method missed its check: for six elements, differences between mean shifts were 0.32 V off, where 0.25 was allowed and predicting no change gives 0.44. That supports a large change's direction, and not its size. The other quantities are unchecked. No measured shift was compared for Lu. No measured shift was compared for Pm.", "limits": "There is no silicon channel, gate metal or fixed charge, and the layer was put at the interface by hand. The potentials have no explicit long-range electrostatics. PET-MAD's energies favour large dipoles more than r²SCAN's do, so it probably exaggerates differences between layers. The slab's free faces can set its gap. The melt's height is fixed by an assumed volume for each oxide, which the added thickness mostly repeats.", "note": "This is one small glass. Its step scatters from glass to glass by 0.6 to 1.2 V, depending on the layer, so only the mean of many is a prediction. A state's shares are as our DFT code divides it among the atoms, and another division would give other shares.", "caution": "Some of these results are doubtful; see the notes after them.", "zero_of_the_shifts": "The blank only adds HfO₂ to HfO₂, which should shift nothing, yet its vacuum step lies 0.26 ± 0.05 V from that of the stack with no layer, for an unknown cause. So the zero of these shifts is unsure by about that much, and those from the blank were mostly more negative than the measured ones.", "threshold_shift_of_all_cells_V": {"mean": -0.465, "standard_error": 0.071, "cells": 128, "mean_from_the_stack_with_no_layer": -0.201}, "r2SCAN": {"vacuum_step_hafnia_less_silica_eV": -1.25, "slab_gap_eV": 4.246, "highest_filled_state_shares": {"O": 0.92, "Si": 0.0, "Hf": 0.04, "Pm": 0.0, "Lu": 0.03}, "lowest_empty_state_shares": {"O": 0.42, "Si": 0.0, "Hf": 0.53, "Pm": 0.04, "Lu": 0.0}, "threshold_shift_V": -0.749, "largest_force_left_eV_per_angstrom": 0.063, "dopants": {"Lu": {"effective_coordination_number": 5.45, "oxygen_bond_angstrom": 2.203, "share_of_its_oxygens_on_Si": 0.42, "share_of_its_oxygens_on_Hf": 0.58}, "Pm": {"effective_coordination_number": 5.03, "oxygen_bond_angstrom": 2.343, "share_of_its_oxygens_on_Si": 0.44, "share_of_its_oxygens_on_Hf": 0.52}}, "Si_O_Si_bridges": 43, "oxygens_on_one_Si": 10, "O_O_bonds": 0}, "HSE06_on_that_structure": {"vacuum_step_hafnia_less_silica_eV": -1.39, "slab_gap_eV": 5.329}, "structure_from_the_learned_potentials": {"cell_angstrom": [10.5, 10.5, 29.0], "elements": "O O O O Si O O Si O O O Si O O Si O O Si O O O O O O O O O O Si O Si O Si O O Si O Si O O O O Si O Si O O Si O O Si Si Si O O Si O O O O O Si Si O Si Si O Si Si Si O O O O O O O O O O O Hf Hf O Hf Hf O O O O O O O O O O O O O Hf O Hf O Hf O O O Hf O O O O Hf O O O O O Hf O Hf O Hf Hf Hf Hf Hf Hf Hf Hf O O O Hf Hf O O Hf O O O Hf O Hf Pm Pm O Pm O O O Lu Pm O Pm Pm O O O O O O O Lu", "tags": "10111101010011110011001101001001100010001001010101010111000000010100100111211111222121211122212122222212121112221111221211211111212212222222111211111111111111111111", "positions_angstrom": [[0.926, 1.865, 9.783], [8.316, 8.392, 5.334], [2.491, 5.24, 11.343], [3.042, 0.488, 16.53], [8.875, 4.95, 14.546], [8.736, 6.513, 15.026], [6.318, 6.711, 5.155], [4.047, 2.101, 11.429], [1.421, 1.264, 5.409], [5.445, 4.876, 15.295], [6.534, 1.057, 5.834], [5.37, 5.598, 5.847], [4.059, 9.501, 10.18], [4.399, 5.326, 9.583], [9.179, 6.151, 11.852], [10.218, 2.303, 12.064], [9.181, 1.003, 5.475], [1.27, 0.757, 8.706], [6.363, 0.111, 10.27], [8.883, 1.146, 10.065], [0.269, 9.429, 5.61], [5.67, 9.144, 5.642], [8.526, 7.484, 12.562], [3.092, 7.493, 8.828], [2.613, 5.385, 7.45], [4.807, 6.196, 12.211], [7.86, 4.992, 8.011], [8.038, 2.604, 7.192], [4.141, 5.178, 11.189], [3.978, 0.631, 5.61], [2.709, 4.539, 6.066], [8.985, 5.985, 10.219], [2.671, 8.652, 9.902], [3.137, 3.019, 6.363], [5.168, 0.045, 7.907], [8.206, 8.943, 8.234], [1.545, 9.758, 9.424], [0.126, 0.5, 5.993], [1.202, 4.577, 5.474], [2.591, 0.856, 7.779], [2.574, 1.942, 11.974], [9.595, 8.329, 7.656], [6.825, 8.054, 5.917], [2.342, 6.331, 13.676], [2.78, 1.459, 6.278], [4.272, 1.616, 9.884], [8.992, 4.563, 5.672], [8.041, 7.723, 14.159], [10.44, 6.802, 5.681], [5.106, 1.354, 12.387], [10.389, 5.257, 6.154], [1.857, 6.536, 12.153], [3.793, 6.082, 8.291], [8.457, 9.169, 14.742], [9.516, 3.611, 9.715], [7.956, 10.45, 10.601], [3.939, 5.173, 5.178], [8.042, 10.459, 7.669], [7.034, 8.044, 7.546], [0.086, 0.824, 7.605], [4.993, 6.322, 7.248], [9.786, 8.22, 6.04], [7.77, 4.099, 6.662], [8.304, 9.043, 9.828], [9.235, 4.966, 8.881], [4.944, 0.199, 9.488], [6.305, 4.276, 6.003], [5.329, 0.082, 6.284], [9.995, 2.27, 10.481], [7.97, 1.132, 6.557], [10.423, 5.112, 7.789], [2.18, 7.92, 11.299], [6.436, 7.671, 14.215], [9.856, 3.446, 20.188], [5.748, 7.126, 23.79], [10.022, 7.12, 20.077], [3.187, 7.277, 16.068], [4.607, 3.638, 20.264], [4.578, 0.08, 20.155], [3.228, 1.853, 18.741], [8.511, 1.875, 22.028], [1.791, 8.872, 23.417], [4.377, 0.123, 22.318], [9.513, 8.648, 17.901], [9.625, 3.625, 22.317], [3.661, 5.296, 19.512], [5.789, 5.369, 21.834], [3.637, 2.765, 14.702], [0.366, 1.718, 14.787], [4.402, 4.714, 17.801], [8.19, 7.121, 23.843], [2.939, 0.122, 23.841], [3.262, 5.373, 22.029], [1.762, 3.724, 16.646], [0.498, 7.124, 23.789], [1.764, 8.975, 17.961], [5.748, 3.622, 23.792], [0.541, 8.871, 21.832], [2.939, 3.622, 23.845], [1.79, 5.372, 23.417], [8.19, 0.122, 23.841], [7.043, 8.871, 23.418], [4.002, 8.949, 14.128], [1.791, 1.87, 23.417], [1.961, 6.136, 18.775], [0.539, 5.373, 21.831], [9.65, 0.175, 20.11], [0.301, 9.105, 19.456], [4.451, 7.145, 20.11], [3.262, 1.874, 22.028], [8.513, 8.872, 22.028], [8.51, 5.374, 22.027], [8.606, 6.992, 18.396], [6.982, 0.587, 19.156], [8.617, 4.944, 12.887], [9.912, 5.397, 17.971], [8.19, 3.624, 23.844], [5.789, 1.864, 21.835], [2.698, 9.147, 15.565], [0.538, 1.864, 21.833], [3.375, 2.531, 16.634], [4.95, 9.316, 17.919], [7.042, 1.871, 23.419], [5.666, 8.754, 19.735], [3.2, 10.284, 18.497], [0.425, 5.204, 19.713], [1.367, 2.046, 19.897], [6.274, 4.422, 17.059], [4.376, 3.624, 22.321], [5.469, 2.03, 19.385], [2.939, 7.122, 23.842], [5.79, 8.87, 21.834], [8.548, 1.537, 17.134], [9.627, 0.123, 22.316], [7.042, 5.372, 23.419], [3.262, 8.872, 22.028], [0.499, 3.624, 23.787], [4.377, 7.124, 22.318], [5.749, 0.124, 23.79], [0.498, 0.123, 23.789], [7.366, 7.926, 19.579], [8.654, 1.815, 19.111], [0.23, 1.976, 18.318], [9.627, 7.123, 22.316], [1.331, 6.066, 16.398], [5.824, 9.773, 13.006], [2.034, 3.951, 19.986], [10.112, 10.474, 13.57], [7.977, 3.898, 15.422], [7.116, 3.22, 18.931], [0.267, 6.233, 12.115], [10.178, 2.829, 16.378], [5.852, 2.884, 14.014], [1.783, 0.028, 19.967], [7.055, 10.376, 16.664], [1.514, 3.281, 13.394], [10.405, 4.563, 14.903], [6.355, 0.754, 14.757], [8.094, 10.312, 12.179], [1.018, 9.082, 14.688], [4.591, 3.661, 11.614], [5.382, 2.302, 17.225], [7.08, 6.118, 17.478], [4.502, 6.676, 14.345]]}, "structure_after_r2SCAN": {"cell_angstrom": [10.5, 10.5, 29.0], "elements": "O O O O Si O O Si O O O Si O O Si O O Si O O O O O O O O O O Si O Si O Si O O Si O Si O O O O Si O Si O O Si O O Si Si Si O O Si O O O O O Si Si O Si Si O Si Si Si O O O O O O O O O O O Hf Hf O Hf Hf O O O O O O O O O O O O O Hf O Hf O Hf O O O Hf O O O O Hf O O O O O Hf O Hf O Hf Hf Hf Hf Hf Hf Hf Hf O O O Hf Hf O O Hf O O O Hf O Hf Pm Pm O Pm O O O Lu Pm O Pm Pm O O O O O O O Lu", "tags": "10111101010011110011001101001001100010001001010101010111000000010100100111211111222121211122212122222212121112221111221211211111212212222222111211111111111111111111", "positions_angstrom": [[0.909, 1.901, 9.735], [8.316, 8.392, 5.334], [2.528, 5.229, 11.264], [3.067, 0.898, 16.086], [8.855, 5.214, 14.266], [8.802, 6.772, 14.804], [6.318, 6.711, 5.155], [4.101, 2.242, 11.334], [1.421, 1.264, 5.409], [5.545, 5.161, 14.861], [6.534, 1.057, 5.834], [5.37, 5.598, 5.847], [4.018, 9.585, 10.141], [4.432, 5.274, 9.508], [9.201, 6.325, 11.663], [10.214, 2.294, 12.022], [9.181, 1.003, 5.475], [1.27, 0.757, 8.706], [6.363, 0.107, 10.289], [8.862, 1.207, 9.965], [0.269, 9.429, 5.61], [5.67, 9.144, 5.642], [8.748, 7.734, 12.367], [3.124, 7.506, 8.816], [2.613, 5.385, 7.45], [4.774, 6.393, 12.001], [7.86, 4.992, 8.011], [8.038, 2.604, 7.192], [4.18, 5.243, 11.105], [3.978, 0.631, 5.61], [2.709, 4.539, 6.066], [8.986, 6.125, 10.061], [2.679, 8.684, 9.859], [3.137, 3.019, 6.363], [5.168, 0.045, 7.907], [8.206, 8.943, 8.234], [1.513, 9.763, 9.411], [0.126, 0.5, 5.993], [1.202, 4.577, 5.474], [2.591, 0.856, 7.779], [2.596, 2.145, 11.767], [9.595, 8.329, 7.656], [6.825, 8.054, 5.917], [2.317, 6.352, 13.55], [2.78, 1.459, 6.278], [4.371, 1.717, 9.807], [8.992, 4.563, 5.672], [8.131, 7.976, 13.9], [10.44, 6.802, 5.681], [5.127, 1.498, 12.312], [10.389, 5.257, 6.154], [1.856, 6.541, 12.015], [3.793, 6.082, 8.291], [8.486, 9.398, 14.582], [9.511, 3.68, 9.79], [7.975, 10.498, 10.54], [3.939, 5.173, 5.178], [8.042, 10.459, 7.669], [7.034, 8.044, 7.546], [0.086, 0.824, 7.605], [4.993, 6.322, 7.248], [9.786, 8.22, 6.04], [7.77, 4.099, 6.662], [8.322, 9.072, 9.82], [9.235, 4.966, 8.881], [4.953, 0.245, 9.48], [6.305, 4.276, 6.003], [5.329, 0.082, 6.284], [9.989, 2.286, 10.442], [7.97, 1.132, 6.557], [10.423, 5.112, 7.789], [2.167, 7.934, 11.223], [6.533, 7.892, 13.847], [9.776, 4.001, 19.67], [5.734, 7.618, 23.243], [10.016, 7.602, 19.496], [3.195, 7.613, 15.73], [4.604, 4.111, 19.732], [4.582, 0.53, 19.643], [3.284, 2.288, 18.286], [8.496, 2.367, 21.48], [1.776, 9.364, 22.869], [4.362, 0.615, 21.77], [9.459, 9.212, 17.372], [9.61, 4.117, 21.77], [3.659, 5.769, 18.95], [5.774, 5.862, 21.287], [3.672, 3.098, 14.298], [0.481, 1.938, 14.598], [4.376, 5.095, 17.277], [8.176, 7.613, 23.295], [2.924, 0.615, 23.294], [3.247, 5.865, 21.481], [1.794, 4.128, 16.137], [0.483, 7.617, 23.241], [1.785, 9.413, 17.469], [5.734, 4.114, 23.244], [0.526, 9.363, 21.284], [2.924, 4.114, 23.297], [1.776, 5.864, 22.869], [8.175, 0.614, 23.293], [7.028, 9.364, 22.87], [4.09, 9.206, 13.827], [1.776, 2.362, 22.869], [1.961, 6.56, 18.192], [0.524, 5.865, 21.283], [9.643, 0.623, 19.615], [0.301, 9.59, 18.927], [4.454, 7.622, 19.562], [3.247, 2.366, 21.48], [8.498, 9.364, 21.48], [8.496, 5.866, 21.479], [8.647, 7.462, 17.795], [7.009, 1.038, 18.764], [8.464, 5.2, 12.658], [9.95, 5.866, 17.392], [8.175, 4.116, 23.297], [5.774, 2.357, 21.287], [2.73, 9.462, 15.202], [0.524, 2.356, 21.285], [3.416, 2.958, 16.226], [5.03, 9.793, 17.406], [7.027, 2.363, 22.871], [5.698, 9.202, 19.221], [3.236, 10.707, 18.002], [0.429, 5.678, 19.158], [1.503, 2.504, 19.44], [6.33, 4.797, 16.661], [4.361, 4.116, 21.773], [5.485, 2.476, 18.915], [2.924, 7.614, 23.294], [5.775, 9.362, 21.287], [8.628, 1.897, 16.791], [9.612, 0.616, 21.768], [7.027, 5.864, 22.871], [3.247, 9.365, 21.48], [0.484, 4.117, 23.239], [4.362, 7.617, 21.77], [5.734, 0.616, 23.243], [0.483, 0.615, 23.241], [7.411, 8.448, 18.966], [8.685, 2.297, 18.731], [0.293, 2.458, 17.948], [9.612, 7.615, 21.768], [1.346, 6.356, 15.837], [5.988, 10.088, 13.003], [2.043, 4.44, 19.497], [10.1, 10.737, 13.473], [7.997, 4.174, 15.18], [7.125, 3.669, 18.472], [0.287, 6.17, 11.921], [10.205, 3.183, 16.017], [5.888, 3.095, 13.808], [1.799, 0.474, 19.46], [7.287, 10.664, 16.467], [1.569, 3.443, 13.205], [10.398, 4.797, 14.466], [6.552, 1.059, 14.588], [8.179, 10.437, 12.111], [1.079, 9.275, 14.272], [4.731, 3.776, 11.562], [5.418, 2.746, 16.756], [7.057, 6.537, 17.067], [4.562, 6.957, 14.074]]}, "notes_on_the_results": {"known_limit": "Where our DFT code holds a lanthanide's 4f shell in the core, it uses pslibrary's PAW files with an added f projector. That projector was set by agreement with VASP, so a repeat in VASP isn't wholly independent. "}, "run_times": ["melt and quench of 2 cells with the learned potential PET-MAD, 64 runs (164 atoms): 3,929 to 6,379 s each on 4 vCPUs (AMD EPYC).", "r²SCAN relaxation in our DFT code, 128 runs (164 atoms): 197 to 1,053 s each on 16 vCPUs (AMD EPYC, Intel Xeon).", "HSE06 single point in our DFT code, 4 runs (164 atoms): 778 to 956 s each on 16 vCPUs (AMD EPYC, Intel Xeon)."]}